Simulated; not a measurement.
{"property": "core-level binding energies and their shifts (XPS)", "surface": "Si(111), with one CH₃ on each top Si atom", "species": "CO2 (carbon dioxide), after a reaction on the surface. It has become C2H3O2 (with CH3 from the slab, bonded to the surface's Si). Within the slab 1 Si–C bond opened.", "structure_from": "r²SCAN+rVV10 in our DFT code relaxed it, after a search with a learned potential. That search was for the whole adsorbate and met this product on the way, so other products may lie lower, and the barrier to it wasn't calculated. In that functional it lies at -0.60 eV from the clean slab and the free adsorbate.", "series": ["Core levels of the products of the adsorption of oxidants on Si(111), with one CH₃ on each top Si atom, changing the oxidant", "Core levels of the products of the adsorption of CO2 on Si(111), changing how the surface is ended"], "slab": "The slab was cut from the bulk crystal, with 3 bilayers and an H-capped back. The lowest bilayer and its H are held. Here its cell has 54 Si, 36 H, 10 C and 2 O in all, on 1.15 nm², which makes 0.87 of the added species per nm².", "definition": "A binding energy is the energy that takes one electron out of that atom's core shell, with the other electrons relaxed and the nuclei held, as in the main line of an X-ray photoelectron spectrum (XPS). It counts from the clean face's vacuum level, with the substrate's own lines held where they are on the clean face, as spectra are aligned in practice. A measured spectrum counts from the sample's Fermi level, and so lies several eV lower, so it's the distances between the lines here, the substrate's included, that compare with one. A shift is this line less the other, so that a positive one is a higher binding energy. Its initial-state part is the change in the depth of the shell's Kohn–Sham level without a hole, and its final-state part is the rest, which is negative where the hole is better screened. Satellites, multiplets and vibrations are left out.", "method": "Plane-wave PAW DFT in VASP 6.6.1, in r²SCAN, HSE06 and PBEsol, all on that one structure, with a cutoff of 450 eV, real-space projectors, Gaussian smearing of 0.05 eV, a shifted 2×2 mesh, and the Coulomb kernel cut off across the vacuum. The PAW files are Si_GW, H, C and O. Each energy is the difference of two self-consistent total energies, with and without the hole (ΔSCF). The hole is spherical and has no spin, and the rest of the core is frozen. The runs have no spin. The electron leaves the slab. Our own classical correction turns the thin slab, with a hole in every cell, into a thick solid with one hole. It treats the hole as a charge in a layered dielectric (after Komsa and Pasquarello, Phys. Rev. Lett. 110, 095505, 2013), whose permittivity is the slab's own answer to a field in r²SCAN. With a hole the bands' fillings are held, with few or no empty bands, so VASP's warnings of too few bands and of their order are expected. The energy is minimised until a step gains under 3 meV, or for at most 16 steps (twice, if those still gain over 30), in PBEsol from the ground state's orbitals, and then in each other functional from the last one's. That aims at the state which grows out of the ground state, though where the hole pulls an empty level down, electrons can drift into it. HSE06 took one point of that mesh, plus r²SCAN's change from there to the whole mesh. Charges are Bader's, from critic2, and count the hole's own. They're only a rough guide to a shift, since a hole makes its atom's basin swell, and the border between two atoms of one element moves easily. So a species' gain of Bader electrons overstates what the hole draws from the slab, most of all where its atom is bonded to the surface. A bond here is a distance within about 0.4 Å of the sum of two covalent radii.", "scale": "The calculation gives only differences, so each functional is made to match one measured line of each element, which no shift depends on: O 1s at 539.9 eV in H2O gas (as given by Ozaki et al., 2016); C 1s at 290.84 eV in CH4 gas (as given by Wang and Chong, 2025); Si 2p3/2 at 107.1 eV in SiH4 gas (our estimate from the 107.3 eV that Ozaki et al., 2016 give for Si 2p, which we take for the doublet's centre).", "known_errors": "Our lab check was on bare and ended faces of Si, Ge, diamond and SiC, small organic molecules on Si and Ge, and bare III–V faces. r²SCAN missed 31 measured shifts between two lines of one element in one sample by 0.12 eV on average, or 25% of their mean size (HSE06 by 0.12 eV and PBEsol by 0.14 eV), and by 0.6 at most, and had the right sign in 24 of the 25 of 0.2 eV or more. It missed 6 distances between lines of unlike elements by 0.17 eV on average, or 0.06% (HSE06 by 0.16 eV and PBEsol by 0.24 eV), and by 0.3 at most. In a change of those from one species or surface to another it missed by 0.23 eV, or 25% of the changes' mean size. That met our own marks. On the molecules by which we chose the PAW files, r²SCAN's shifts differed on average from those of all-electron PySCF, whose whole core relaxes, by 0.03 eV for O (2%; 8 molecules; 0.05 eV in the final-state part alone), 0.05 eV for C (1%; 10 molecules; 0.03 eV in the final-state part alone) and 0.18 eV for Si (7%; 6 molecules; 0.11 eV in the final-state part alone). In tests on a few insulators and semiconductors, a line moved by 0.03 eV on average and 0.16 at most with the holes twice as far apart, at the same coverage (21 holes, in PBEsol); by 0.03 eV on average and 0.10 at most with a thicker slab (9 holes, in PBEsol); by 0.01 eV on average and 0.08 at most with a finer k-mesh (15 holes, in PBEsol); by 0.03 eV on average and 0.13 at most with a cutoff of 600 eV and exact projectors (9 holes, in r²SCAN). No shift of a surface species from a free molecule was checked against measurements, and such a one also has the error of the face's vacuum level. The lines are for this coverage, and include the field of the species in the other cells. In three PBEsol tests outside metals, a quarter of the coverage moved a line by 0.14 to 0.37 eV, or 14 to 27% of the species' change to the vacuum level. A line also depends on its structure: bonds 0.02 Å shorter moved one molecule's Hf 4f by 0.22 eV.", "substrate": {"about": "Its own lines are of a hole on one atom near the clean slab's middle, which is only 5 Å under its outermost atoms, moved by their initial-state shifts to the mean of that element's atoms there.", "binding_energy_eV": {"Si 2p3/2": {"r²SCAN": 103.05, "HSE06": 103.15, "PBEsol": 103.2}}, "electronic_permittivity_in_the_slab's_middle_in_r²SCAN": 10.7, "change_of_the_vacuum_level_from_the_clean_face's_in_r²SCAN_eV": -0.02}, "lines": [{"line": "O 1s", "atom": "O1", "which_is": "O in CO2, bonded to C, and to Si of the surface", "atoms_like_it_with_itself": 1, "bond_lengths_ang": {"C": [1.33], "surface Si": [1.73]}, "height_over_the_clean_face's_outermost_heavy_atom_ang": -0.3, "binding_energy_eV": {"r²SCAN": 536.63, "HSE06": 536.59, "PBEsol": 536.63}, "shifts": [{"from": "free CO2's O bonded to C", "eV": {"r²SCAN": -4.81, "HSE06": -4.83, "PBEsol": -4.8}, "initial-state_part_in_r²SCAN_eV": -1.52, "final-state_part_in_r²SCAN_eV": -3.29}], "in_r²SCAN": {"bader_charge_without_and_with_the_hole_e": [-1.41, -0.83], "species'_gain_of_bader_electrons_with_the_hole": 0.45, "correction_for_the_hole's_images_already_included_eV": 2.71}}, {"line": "C 1s", "atom": "C2", "which_is": "C in CO2, bonded to 2 O, and to C of the surface", "atoms_like_it_with_itself": 1, "bond_lengths_ang": {"O": [1.21, 1.33], "surface C": [1.5]}, "height_over_the_clean_face's_outermost_heavy_atom_ang": 0.8, "doubt": "Its energy was slow to settle, probably as electrons drifted into a level that the hole pulls down. So every functional's value may include some or all of that transfer, and a measured line may be split, or lie higher. ", "binding_energy_eV": {"r²SCAN": 292.08, "HSE06": 292.44, "PBEsol": 291.9}, "shifts": [{"from": "free CO2's C bonded to 2 O", "eV": {"r²SCAN": -5.54, "HSE06": -5.47, "PBEsol": -5.48}, "initial-state_part_in_r²SCAN_eV": -1.4, "final-state_part_in_r²SCAN_eV": -4.14}], "in_r²SCAN": {"bader_charge_without_and_with_the_hole_e": [1.63, 0.41], "species'_gain_of_bader_electrons_with_the_hole": 1.05, "correction_for_the_hole's_images_already_included_eV": 2.62}}, {"line": "O 1s", "atom": "O3", "which_is": "O in CO2, bonded to C", "atoms_like_it_with_itself": 1, "bond_lengths_ang": {"C": [1.21]}, "height_over_the_clean_face's_outermost_heavy_atom_ang": 0.8, "doubt": "Its energy was slow to settle, probably as electrons drifted into a level that the hole pulls down. So every functional's value may include some or all of that transfer, and a measured line may be split, or lie higher. ", "binding_energy_eV": {"r²SCAN": 535.76, "HSE06": 535.75, "PBEsol": 535.75}, "shifts": [{"from": "free CO2's O bonded to C", "eV": {"r²SCAN": -5.68, "HSE06": -5.67, "PBEsol": -5.67}, "initial-state_part_in_r²SCAN_eV": -2.65, "final-state_part_in_r²SCAN_eV": -3.03}], "in_r²SCAN": {"bader_charge_without_and_with_the_hole_e": [-1.21, -0.7], "species'_gain_of_bader_electrons_with_the_hole": 0.56, "correction_for_the_hole's_images_already_included_eV": 2.8}}, {"line": "Si 2p3/2", "atom": "Si4", "which_is": "surface Si bonded to 3 Si, and to O of the species", "atoms_like_it_with_itself": 1, "bond_lengths_ang": {"Si": [2.34, 2.35, 2.37], "species O": [1.73]}, "height_over_the_clean_face's_outermost_heavy_atom_ang": -2.0, "binding_energy_eV": {"r²SCAN": 104.13, "HSE06": 104.24, "PBEsol": 104.17}, "shifts": [{"from": "the substrate's own line", "eV": {"r²SCAN": 1.08, "HSE06": 1.09, "PBEsol": 0.97}, "initial-state_part_in_r²SCAN_eV": 0.81, "final-state_part_in_r²SCAN_eV": 0.27}], "in_r²SCAN": {"bader_charge_without_and_with_the_hole_e": [0.45, -0.43], "correction_for_the_hole's_images_already_included_eV": 2.47}}, {"line": "C 1s", "atom": "C5", "which_is": "surface C bonded to 3 H, and to C of the species", "atoms_like_it_with_itself": 1, "bond_lengths_ang": {"H": [1.09, 1.09, 1.09], "species C": [1.5]}, "height_over_the_clean_face's_outermost_heavy_atom_ang": 2.1, "binding_energy_eV": {"r²SCAN": 289.77, "HSE06": 289.8, "PBEsol": 289.7}, "in_r²SCAN": {"bader_charge_without_and_with_the_hole_e": [-0.03, -1.11], "correction_for_the_hole's_images_already_included_eV": 3.13}}], "agreement_of_the_functionals": {"shifts_whose_sign_they_agree_on": 4, "shifts_whose_sign_they_disagree_on": 0, "their_mean_span": "0.06 eV, or 1% of the shifts' mean size"}, "clean_face's_top_atoms'_binding_energies_in_r²SCAN_eV": ["C bonded to 3 H and Si, 0.0 Å deep: 288.08", "Si bonded to C and 3 Si, 1.9 Å deep: 103.33", "Si bonded to 4 Si, 2.7 Å deep: 102.95"], "structure": {"about": "In Å, with z along the outward normal. The atoms with lines are numbered, and the rest of the species and the slab's nearest atoms follow.", "cell_ang": [[11.531, 0.0, 0.0], [-5.766, 9.986, 0.0], [0.0, 0.0, 24.0]], "atoms": ["O1 0.00 0.00 0.00", "C2 -0.70 0.28 1.10", "O3 -1.82 0.74 1.08", "Si4 -0.42 0.18 -1.67", "C5 0.06 -0.03 2.36", "H 0.45 -1.05 2.33", "H -0.59 0.10 3.22", "H 0.91 0.64 2.44", "H -1.81 2.96 0.79", "Si 1.47 1.33 -2.44", "Si -0.48 -2.04 -2.43", "Si -2.41 1.31 -2.28", "H 2.31 0.14 0.62", "H -4.22 1.13 0.74", "H -3.93 -0.59 0.77", "H 1.76 -2.08 0.63", "H -2.15 -2.08 0.66", "C -4.54 0.18 0.32", "H 0.40 3.15 0.63", "C -2.46 3.70 0.32", "H 0.37 -3.18 0.65", "H -3.47 3.53 0.70", "C 3.34 0.21 0.28", "C 1.39 -3.06 0.29", "H 2.10 2.68 0.65"]}, "run_times": ["the ground state of a slab in VASP, in PBEsol and then r²SCAN, with its answer to a field (102 atoms): 545 s on 16 vCPUs (AMD EPYC).", "the ground state of a slab in VASP, in PBEsol and then r²SCAN and then HSE06 (102 atoms): 538 s on 16 vCPUs (Intel Xeon).", "a core hole of a slab in VASP, in PBEsol and then r²SCAN, 5 runs (102 atoms): 244 to 368 s each on 16 vCPUs (AMD EPYC, Intel Xeon).", "a core hole of a slab in VASP, in PBEsol and then r²SCAN and then HSE06, 5 runs (102 atoms): 303 to 623 s each on 16 vCPUs (AMD EPYC, Intel Xeon)."]}